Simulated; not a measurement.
{"formula": "Sc3RuB7", "space_group": "Cmcm", "property": "orbital make-up of the electronic states", "method": {"name": "r²SCAN, with Löwdin's projections of the states", "program": "our DFT code", "known_error": "In our tests on 61 crystals, our DFT code and VASP agreed within 0.05 eV on a centre and 1 point on a share nine times in ten, but another choice of orbitals often changes a share by 10 to 60% of itself, and typically moves a centre by 0.1 eV, or by 0.3 for an early metal's d and 0.7 for a metal's p."}, "notes": ["Our DFT code projects the states on free atoms' orbitals, made orthogonal by Löwdin's method, and our own script averages over energy, so counts and shares are approximate.", "A shell's centre is the mean energy of the middle 80% of its filled states, over all its element's atoms, and its marks are the means around their 10% and 90% points. Its count includes its share of the bonds, so a formally empty shell has one too.", "Energies are from the Fermi level, and states are counted down to −12 eV, or −17 for Sc 3d and B 2p. A shell may have gaps between its marks, so its centre is a mean and needn't be a level. Weight in a distant band can pull a mark far out, and the centre too.", "Densities of states are of both spins, and are converged to about 5%, except beside narrow peaks and in dips. Those at the Fermi level are averaged over about 0.1 eV, so beside a steep edge they take in its tail.", "The rest of the states lies in shells that aren't named, such as most elements' outer s, or in no orbital, as between the atoms. Most metals' empty p shells aren't projected on, so their neighbours' counts and shares take in part of that weight.", "The d shell of Sc is wide enough to take in part of the neighbours' states, so its weight in the filled states and at the Fermi level can be too high."], "values": {"filled_shells": {"Sc 3d": {"electrons_per_atom": 1.8, "centre_eV": -2.94, "lower_mark_eV": -8.0, "upper_mark_eV": -0.5}, "Ru 4d": {"electrons_per_atom": 7.0, "centre_eV": -3.91, "lower_mark_eV": -7.8, "upper_mark_eV": -1.5}, "B 2p": {"electrons_per_atom": 2.6, "centre_eV": -4.48, "lower_mark_eV": -9.2, "upper_mark_eV": -1.7}}, "states_at_the_fermi_level_per_eV_per_atom": 0.28, "mean_states_per_eV_per_atom_in_ranges_from_the_fermi_level": {"−1.5 to 0 eV": 0.22, "−0.3 to 0 eV": 0.18, "0 to 0.3 eV": 0.25, "0 to 1.5 eV": 0.27}, "shares_at_the_fermi_level_percent": {"Sc 3d": 63, "B 2p": 17, "Ru 4d": 14, "the rest": 6}, "states_at_the_fermi_level_per_eV_per_atom_of_its_element": {"Sc 3d": 0.65, "Ru 4d": 0.42, "B 2p": 0.074}}, "structure": {"cell": {"a": 3.35, "b": 14.869, "c": 8.981}, "sites": [["Sc", "4c", 0, 0.2466, 0.25], ["Sc", "8f", 0, 0.1067, 0.5573], ["Ru", "4c", 0, 0.0513, 0.25], ["B", "4c", 0, 0.4459, 0.25], ["B", "8f", 0, 0.2719, 0.5334], ["B", "8f", 0, 0.3668, 0.6502], ["B", "8f", 0, 0.483, 0.5938]], "relaxed_in": "r²SCAN", "starting_structure": "a calculated one from the Open Quantum Materials Database"}, "ground_state": {"method": "r²SCAN", "program": "our DFT code", "energy_above_hull_meV_per_atom": 23, "magnetic_order": "none"}, "notes_on_the_results": {"notes": ["Within 1.5 eV of the Fermi level the density of states, per eV and atom and averaged over about 0.1 eV, is highest (0.38) at +0.80 eV. Within 1.5 eV of the Fermi level it is lowest (0.12) at −0.25 eV."]}, "run_times": {"this_property": ["Our DFT code, r²SCAN single point with density of states (22 atoms, 484 k-points, 3,200-point k-mesh for the density of states): 73 s on 16 vCPUs (AMD EPYC)."]}}